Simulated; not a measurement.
{"formula": "CrFe3", "space_group": "Cmmm", "property": "plasma frequency and Fermi velocity", "method": {"name": "r²SCAN", "program": "The DFT code and BoltzTraP2 26.3.1", "known_error": "In our tests on 28 metals, its plasma frequencies missed the measured ones by 13% in the median and were mostly too high, most of all in the magnets Fe and FeSn, at 1.7 and 2.6 times the measured."}, "notes": ["BoltzTraP2 interpolated the bands from 720 irreducible k-points. The sums over the Fermi surface are at 300 K, without spin–orbit coupling. The plasma frequency is Drude's, unscreened. All electrons are taken to have one mean free path λ, which isn't calculated. Correlations that make electrons heavier are left out.", "These are the figures of the magnetic order that is given, and can change much with that order.", "The remaining notes are on the crystal's structure and ground state.", "r²SCAN puts the magnetic metals Cr, Fe and Co too low in energy beside many of their compounds, so one that has been made can seem unstable, most of all where that element is among its competing phases.", "r²SCAN can give a metal moments that are too large, or that the real one lacks, and can choose the wrong order."], "values": {"plasma_frequency_eV": 5.16, "rms_fermi_velocity_1e5_m_per_s": 4.35, "resistivity_times_mean_free_path_1e-16_ohm_m2": 9.32, "lowest_plasma_frequency_eV": 4.29, "highest_plasma_frequency_eV": 5.58, "resistivity_times_mean_free_path_along_best_axis_1e-16_ohm_m2": 7.36, "resistivity_times_mean_free_path_along_worst_axis_1e-16_ohm_m2": 14.6, "spin_polarisation_of_current_percent": 34}, "structure": {"cell": {"a": 2.861, "b": 3.986, "c": 8.071}, "sites": [["Cr", "2a", 0, 0, 0], ["Fe", "2d", 0, 0, 0.5], ["Fe", "4l", 0, 0.5, 0.2496]], "relaxed_in": "r²SCAN", "starting_structure": "a calculated one from the Alexandria database"}, "ground_state": {"method": "r²SCAN", "program": "dft", "energy_above_hull_meV_per_atom": 120, "magnetic_order": "ferrimagnetic"}, "notes_on_the_results": {"notes": ["The plasma frequency is 5.58 eV along a, 5.51 along b and 4.29 along c, with a root mean square of 5.16.", "The resistivity times λ is 7.36 × 10⁻¹⁶ Ω m² along a, 8.51 along b and 14.6 along c, with a harmonic mean of 9.32.", "The mean plasma frequency is 4.22 eV for the majority spin and 2.97 eV for the minority spin, which add in squares. In these sums the two spins have 0.39 and 0.23 states per eV and atom, with root-mean-square velocities of 4.50 and 4.08 × 10⁵ m/s. With one relaxation time, the current's spin polarisation is 34%, in favour of the majority spin."]}, "run_times": {"this_property": ["r²SCAN single point with band energies, 3 runs (4 atoms, 4,608 k-points, spin-polarised): from 15 s (bands at 320 k-points) to 19 s (bands at 720 k-points) on 16 vCPUs (AMD EPYC), summing to 50 s.", "BoltzTraP2, band interpolation and Boltzmann transport, 2 runs (4 atoms, 12 bands): 26 s (290 irreducible k-points) and 26 s (720 irreducible k-points) on 4 vCPUs (AMD EPYC).", "Together these used 17 vCPU-minutes."]}}